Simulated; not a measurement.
{"property": "adsorption energy", "adsorbate": "W(CO)6", "adsorbate_name": "hexacarbonyltungsten", "adsorbate_formula": "C6O6W", "surface": "bare hexagonal La₂O₃(0001)", "series": ["Adsorption of compounds of W on bare hexagonal La₂O₃(0001), changing the ligands", "Adsorption of W(CO)6 on bare oxides, changing the oxide"], "definition": "The energy of the slab with one adsorbate, less those of the relaxed clean slab and the free adsorbate, so that a negative one means binding. It has no zero-point, thermal or spin–orbit term.", "method": "Plane-wave PAW DFT, with a dipole correction and Gaussian smearing of 0.01 eV, extrapolated to none. r²SCAN+rVV10 relaxed the slabs at a cutoff of 570 eV with the Γ point. rev-vdW-DF2, RPBE-D3, HSE06-D3 and ωB97M-V are self-consistent single points on those structures, at 510 eV (570 for ωB97M-V). D3 is the dftd3 library's, with zero damping for RPBE and Becke–Johnson damping for HSE06. The free adsorbate is in a box, at Γ, relaxed from a conformer that the learned potential OrbMol chose. The DFT code's cutoffs are the middle of a smooth edge, and its single points have its search for lower electronic states. The slab's runs have no spin, and that with the adsorbate was tested for a magnetic state.", "slab": "The slab was cut from the bulk crystal, with 2 layers of five planes, of which the lowest is held. Its back is bare and relaxed. Its cell has 54 O and 36 La, and one adsorbate on one side, which is 0.83 per nm².", "search": "The learned potential PET-MAD with D3 and another learned potential proposed poses from 240 starts and 64 further moves. DFT took a few steps in 10 trials, and went on to relax 5. The search was for the whole molecule, and didn't look for its reactions, whose products may lie much lower. Starts were put in contact, so a barrier may lie between the gas and a structure here.", "known_errors": "Against 25 measured energies of small molecules on bare MgO, TiO₂ and ZnO, r²SCAN+rVV10 passed our check. It missed them by 0.12 eV on average (20% of their mean), always binding too strongly, and changes between like cases by 0.08 eV (23%). The other methods' errors in the energies were 9% in rev-vdW-DF2, 17% in RPBE-D3, 24% in HSE06-D3 and 19% in ωB97M-V. None of those adsorbates had W, so this case counts as unchecked. In 76 adsorptions of molecules on silicon and, less often, its oxide and nitride, mostly weak ones, the mean differences from our values corrected to CCSD(T) were 8% (0.05 eV) for r²SCAN+rVV10, 10% for rev-vdW-DF2, 12% for ωB97M-V, 15% for RPBE-D3 and 17% for HSE06-D3. In 70 random cases, two searches that were at least as thorough as this one differed by over 0.05 eV in five (by up to 1.2 eV, or about 50%), and in a sixth only one of them found a minimum with the molecule whole. So a lower structure is missed in a few per cent or more. In 25 cases, 1.3 to 2 times the area moved the energy by 0.02 eV on average (1%), and 0.19 at most. In 27 cases on nine crystalline faces, a slab half as thick again moved it by 0.01 eV on average (1%) and 0.08 at most, but on rutile TiO₂(110) the thickness moved it by up to 0.3 eV (12%).", "adsorption_energy_eV": {"r²SCAN+rVV10": -1.18, "rev-vdW-DF2": -0.75, "RPBE-D3": -0.26, "HSE06-D3": -1.45, "ωB97M-V": -1.05}, "agreement": "The 5 functionals agree on the sign. They span 1.19 eV, or 101% of r²SCAN+rVV10's value.", "log10_of_the_desorption_rate_per_s": {"about": "Only an estimate, which takes the binding energy for the barrier. Its prefactor of 1e16 per second is assumed, and could be off by two or three powers of ten. Each 0.1 eV of error in the energy is about another, and r²SCAN+rVV10 mostly binds too strongly, so the true rate is probably higher, and may lie outside the range. A reaction may come first.", "150 °C": {"r²SCAN+rVV10": 2, "range_over_the_functionals": [-1, 13]}, "300 °C": {"r²SCAN+rVV10": 6, "range_over_the_functionals": [3, 14]}}, "in_r²SCAN+rVV10": {"geometry": {"about": "A bond here is a distance within 0.4 Å of the sum of two covalent radii, or 0.3 Å with H.", "binding": "4 of its O are each bonded to 1 La of the surface; 1 of its C is bonded to 1 O of the surface; 1 of its C is bonded to 1 La of the surface.", "bonds_to_the_surface": {"adsorbate O (which had bonds to 1 C) to surface La (which had bonds to 6 O)": {"ang": [2.53, 2.93, 3.07, 3.07], "bond_index_ICOBI": [0.35, 0.13, 0.08, 0.1]}, "adsorbate C (which had bonds to 1 O and 1 W) to surface O (which had bonds to 3 La)": {"ang": [1.35], "bond_index_ICOBI": [1.14]}, "adsorbate C (which had bonds to 1 O and 1 W) to surface La (which had bonds to 6 O)": {"ang": [3.06], "bond_index_ICOBI": [0.11]}}, "height_of_its_lowest_C_over_the_outermost_O_ang": 1.61, "its_most_changed_bonds_free_and_adsorbed_ang": {"W–C": [[2.048, 2.255], [2.048, 1.979], [2.048, 2.086], [2.048, 2.021]], "C–O": [[1.142, 1.25], [1.142, 1.172], [1.142, 1.156], [1.142, 1.156]]}, "largest_move_in_the_slab_but_for_H_ang": {"O": 0.44}, "shortest_distance_to_its_periodic_images_ang": 5.64}, "parts_of_the_energy_eV": {"straining_the_slab": 1.36, "straining_the_adsorbate": 2.0, "between_its_periodic_images_without_the_slab": 0.0, "joining_the_two_in_those_shapes": -4.54}, "rVV10's_term_within_the_whole_eV": -0.64, "bader_charges_e": {"net_on_the_adsorbate's_atoms": -0.31, "at_its_closest_bonds_before_and_after": {"surface O (which had bonds to 3 La)": [-1.38, -1.33], "adsorbate C (which had bonds to 1 O and 1 W)": [0.9, 1.2], "adsorbate O (which had bonds to 1 C)": [-1.17, -1.27], "surface La (which had bonds to 6 O)": [2.09, 2.11]}}, "dipole_of_the_free_adsorbate_debye": 0.0, "shift_of_the_vacuum_level_on_adsorption_eV": 0.93, "other_relaxed_structures": [{"binding": "1 of its O is bonded to 3 La of the surface; 1 of its C is bonded to 1 O of the surface; 3 of its O are each bonded to 1 La of the surface; 1 of its C is bonded to 1 La of the surface. Within the slab 2 La–O bonds opened.", "closest_bonds": ["adsorbate O (which had bonds to 1 C) to surface La (which had bonds to 6 O), 2.53 Å", "adsorbate O (which had bonds to 1 C) to surface La (which had bonds to 6 O), 2.54 Å"], "energy_from_the_same_zero_eV": -1.18}, {"binding": "Its O is near enough to the surface's La for a long or partial bond.", "closest_bonds": ["adsorbate O (which had bonds to 1 C) to surface La (which had bonds to 6 O), 3.18 Å"], "energy_from_the_same_zero_eV": -0.56}], "structure": {"about": "In Å, from the slab's nearest atom, with z along the outward normal.", "cell_ang": [[11.786, 0.0, 0.0], [-5.893, 10.207, 0.0], [0.0, 0.0, 31.0]], "adsorbate": ["W 1.34 -1.21 2.64", "C 2.88 -2.01 1.70", "O 3.84 -2.52 1.25", "C -0.26 -0.60 1.17", "O -1.47 -0.84 1.39", "C 2.22 0.57 2.28", "O 2.76 1.53 1.91", "C 0.45 -3.00 2.30", "O 0.00 -3.99 1.91", "C 2.40 -1.68 4.30", "O 2.99 -1.94 5.25", "C -0.08 -0.49 4.00", "O -0.81 -0.13 4.79"], "nearest_atoms_of_the_slab": ["O 0.00 0.00 0.00", "La -2.24 -1.23 -0.99", "O 5.79 -3.53 -0.58", "La -0.22 -4.67 -0.94", "O 1.77 -3.54 -0.69", "La 1.89 -1.26 -1.10", "O 3.77 -0.06 -0.57", "La 3.78 -4.63 -0.98", "La 3.74 2.22 -0.91", "O 1.76 3.36 -0.44", "La 5.71 -1.24 -1.00", "O -2.17 -3.50 -0.50", "O -4.17 -0.06 -0.48", "La -0.20 2.30 -1.04", "O -0.18 -6.90 -0.32", "O 3.78 -2.33 -2.52"]}}, "orbital_levels_from_the_vacuum_eV": {"about": "A thin slab's edges differ from a thick crystal's, and may be those of either face. An empty level within 1.2 eV of the vacuum is left out.", "r²SCAN+rVV10": {"clean_slab_over_the_whole_zone": {"highest_filled": -5.74, "lowest_empty": -1.34}, "free_adsorbate": {"highest_filled": -6.6, "lowest_empty": -2.74}, "clean_slab_on_the_mesh": {"highest_filled": -5.81, "lowest_empty": -1.34}, "with_the_adsorbate_on_the_mesh": {"highest_filled": -6.14, "lowest_empty": -2.89, "shares_of_those_on_the_adsorbate": [0.93, 0.89]}}, "HSE06": {"clean_slab_over_the_whole_zone": {"highest_filled": -6.36}, "free_adsorbate": {"highest_filled": -6.92, "lowest_empty": -2.38}, "clean_slab_on_the_mesh": {"highest_filled": -6.44}, "with_the_adsorbate_on_the_mesh": {"highest_filled": -6.47, "lowest_empty": -2.52, "shares_of_those_on_the_adsorbate": [0.95, 0.89]}}}, "runs_below": "They are those on the slab with its adsorbate, and any that ran out of memory. The references' had like inputs, and are left out with their warnings. The first steps were stopped after six on purpose, which the DFT code can call a failure.", "run_times": ["relaxations with a learned potential, and not DFT (103 atoms): 49 s on one shared H100.", "search for poses with the learned potential PET-MAD-S 1.6.0 and D3 (103 atoms): 1,338 s on 16 vCPUs (Intel Xeon).", "r²SCAN+rVV10 first steps from several poses in the DFT code, 3 runs (103 atoms): 309 to 646 s each on 8 vCPUs (Intel Xeon).", "r²SCAN+rVV10 relaxation, 5 runs (103 atoms): 83 to 361 s each on 8 vCPUs (AMD EPYC, Intel Xeon).", "r²SCAN+rVV10 single point, 3 runs (103 atoms): 411 to 628 s each on 8 vCPUs (Intel Xeon).", "rev-vdW-DF2 and RPBE single points (103 atoms): 62 s on 8 vCPUs (AMD EPYC).", "HSE06 single point (103 atoms): 368 s on 8 vCPUs (AMD EPYC).", "ωB97M-V single point (103 atoms): 2,296 s on 8 vCPUs (Intel Xeon)."]}